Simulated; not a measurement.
{"formula": "Ni5Ir", "space_group": "P-62m", "property": "orbital make-up of the electronic states", "method": {"name": "r²SCAN, with Löwdin's projections of the states", "program": "our DFT code", "known_error": "In our tests on 61 crystals, our DFT code and VASP agreed within 0.05 eV on a centre and 1 point on a share nine times in ten, but another choice of orbitals often changes a share by 10 to 60% of itself, and typically moves a centre by 0.1 eV, or by 0.3 for an early metal's d and 0.7 for a metal's p."}, "notes": ["Our DFT code projects the states on free atoms' orbitals, made orthogonal by Löwdin's method, and our own script averages over energy, so counts and shares are approximate.", "A shell's centre is the mean energy of the middle 80% of its filled states, over all its element's atoms, and its marks are the means around their 10% and 90% points. Its count includes its share of the bonds, so a formally empty shell has one too.", "Energies are from the Fermi level, and states are counted down to −12 eV. A shell may have gaps between its marks, so its centre is a mean and needn't be a level. Weight in a distant band can pull a mark far out, and the centre too.", "Densities of states are of both spins, and are converged to about 5%, except beside narrow peaks and in dips. Those at the Fermi level are averaged over about 0.1 eV, so beside a steep edge they take in its tail.", "The rest of the states lies in shells that aren't named, such as most elements' outer s, or in no orbital, as between the atoms. Most metals' empty p shells aren't projected on, so their neighbours' counts and shares take in part of that weight.", "These states are calculated without spin–orbit coupling, which would split Ir 5d.", "The remaining notes are on the crystal's structure and ground state.", "The magnetic orders were compared without spin–orbit coupling, which is strong on Ir, and can change which is lowest.", "r²SCAN can give a metal moments that are too large, or that the real one lacks, and can choose the wrong order."], "structure": {"cell": {"a": 4.356, "c": 4.116}, "sites": [["Ni", "2c", "1/3", "2/3", 0], ["Ni", "3g", 0.3398, 0, 0.5], ["Ir", "1a", 0, 0, 0]], "relaxed_in": "r²SCAN", "starting_structure": "a calculated one from the Alexandria database"}, "values": {"filled_shells": {"Ni 3d": {"electrons_per_atom": 8.8, "centre_eV": -2.32, "lower_mark_eV": -4.5, "upper_mark_eV": -0.7}, "Ir 5d": {"electrons_per_atom": 8.0, "centre_eV": -3.82, "lower_mark_eV": -5.8, "upper_mark_eV": -0.8}}, "states_at_the_fermi_level_per_eV_per_atom": 1.16, "mean_states_per_eV_per_atom_in_ranges_from_the_fermi_level": {"−1.5 to 0 eV": 1.66, "−0.3 to 0 eV": 1.21, "0 to 0.3 eV": 1.24, "0 to 1.5 eV": 0.74}, "shares_at_the_fermi_level_percent": {"Ni 3d": 84, "Ir 5d": 10, "the rest": 6}, "states_at_the_fermi_level_per_eV_per_atom_of_its_element": {"Ni 3d": 1.18, "Ir 5d": 0.67}}, "ground_state": {"method": "r²SCAN", "program": "our DFT code", "energy_above_hull_meV_per_atom": 27, "magnetic_order": "ferromagnetic"}, "notes_on_the_results": {"notes": ["Within 1.5 eV of the Fermi level the density of states, per eV and atom and averaged over about 0.1 eV, is highest (2.50) at the lower end of that range. Within 1.5 eV of the Fermi level it is lowest (0.32) at the upper end of that range.", "The remaining notes are on the crystal's structure and ground state.", "Another structure of this formula, one from Alexandria in space group C2/m, lies 13 meV per atom below the crystal."]}, "run_times": {"this_property": ["Our DFT code, r²SCAN single point with density of states (6 atoms, 900 k-points, 4,624-point k-mesh for the density of states, spin-polarised): 37 s on 16 vCPUs (AMD EPYC)."]}}